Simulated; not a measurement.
{"formula": "AgCoO2", "space_group": "P6_3/mmc", "property": "point defect", "of": {"defect": "interstitial Co"}, "method": {"name": "r²SCAN supercell at one k-point, searched from several starting structures in PBEsol, corrected for its size, and set against HSE06's band edges", "program": "VASP 6.6.1, with our DFT code for the band edges and the permittivity, and pydefect 0.10.1 for the correction"}, "notes": ["Charges from +3 to −1 were calculated, in a supercell of 96 atoms whose images lie 9.9 Å apart. There, at one mean-value k-point, away from Γ, VASP relaxed 28 defect structures with PBEsol, and then, with r²SCAN, the best at each charge that the defect held. A relaxation stops, often at its first step in the second functional, once it is predicted to gain under 4 meV more in the first or 8 meV in the second, and that gain is counted. One that runs out of steps may have up to 50 meV left. The size correction (after Kumagai and Oba) uses a static permittivity of 11.3 to 13.0 by axis.", "O₂ is taken as no richer than at 1000 K and 1 bar, and all else is at 0 K.", "The remaining notes are on the crystal's structure and ground state.", "r²SCAN puts Cu's and Ag's filled d levels too high, so such a compound's gap is typically 0.8 to 1.5 eV too narrow, and can close."], "caution": "Some of these results are doubtful; see the notes after them.", "values": {"host_band_gap_eV": 2.76, "stable_charges": [2, 1, 0], "further_charges_may_be_stable": true, "transition_levels": [{"charges": "+2/+1", "above_valence_band_eV": 0.59, "below_conduction_band_eV": 2.17}, {"charges": "+1/0", "above_valence_band_eV": 1.24, "below_conduction_band_eV": 1.53}], "formation_energy_with_fermi_level_at_valence_band_top_eV": {"+2": 2.49, "+1": 3.08, "0": 4.31}, "formation_energy_with_fermi_level_in_mid_gap_eV": 4.31, "growth_for_these_energies": {"favours_the_defect": "most", "chemical_potentials_from_elements_at_0_K_eV": {"Co": -1.57}, "in_equilibrium_with": ["elemental Ag", "solid Co₃O₄ from the Materials Project"]}, "opposite_growth": {"chemical_potentials_from_elements_at_0_K_eV": {"Co": -1.79}, "in_equilibrium_with": ["elemental Ag", "O₂ gas at 1000 K and 1 bar"], "adds_to_formation_energy_eV": 0.22}, "unpaired_electrons": {"+2": 3, "+1": 4, "0": 5}, "capture_of_a_carrier": {"charge_before": 1, "captures": "electron", "zero_phonon_line_eV": 1.53, "relaxation_energy_eV": 0.08, "mean_phonon_energy_meV": null, "huang_rhys_factor": null, "classical_barrier_to_nonradiative_capture_eV": null, "emission_peak_if_radiative_eV": 1.45, "emission_width_at_300_K_eV": 0.15}}, "structure": {"cell": {"a": 2.859, "c": 12.282}, "sites": [["Ag", "2c", "1/3", "2/3", 0.25], ["Co", "2a", 0, 0, 0], ["O", "4f", "1/3", "2/3", 0.0778]], "relaxed_in": "r²SCAN", "starting_structure": "a calculated one from the Materials Project"}, "ground_state": {"method": "r²SCAN", "program": "our DFT code", "energy_above_hull_meV_per_atom": 0, "magnetic_order": "none"}, "notes_on_the_results": {"notes": ["Aligned by the mean electrostatic potential, HSE06's valence-band top lies 1.18 eV below r²SCAN's, and its conduction-band bottom 0.53 eV above r²SCAN's, whose gap is 1.06 eV with the supercell's settings. Unless it is said below, a deep level stays put while those edges move, so its depth changes by that edge's shift.", "At a charge of +2, with three unpaired electrons and 78% of the atoms' spin on one Co, it has 3 O at 1.88 Å. At a charge of +1, with four unpaired electrons and 82% of the atoms' spin on two Co, it has 3 O at 1.84 to 1.87 Å, and one Co atom has moved 1.2 Å away from it. At a charge of 0, with five unpaired electrons and 87% of the atoms' spin on two Co, it has 3 O at 1.86 Å, and one Co atom has moved 1.2 Å away from it.", "From its element at 0 K, whatever else that would form, it costs 1.57 eV less.", "At a charge of +1 the defect can capture an electron from the conduction-band bottom, which frees 1.53 eV. The atoms then move, by 1.0 amu^½ Å in mass-weighted distance, and give 0.08 eV to phonons, so the emission peaks at 1.45 eV. Of that relaxation, 0.03 eV is the correction for the cell's size, mostly for the ions' polarisation beyond it. The motion and its forces are only those within the cell. They relax too little within the cell for the phonons' energy to be told from noise, but by a classical estimate the band is 0.15 eV wide at half its height at 300 K. As it came, that energy is 43 meV, for a Huang–Rhys factor of 1.9, which is only for information. The two states' parabolas cross 6.5 eV up, which is the classical barrier to capture without light. Any error in HSE06's gap passes into these energies. This isn't the light of a transition within Co's own d or f shells, which wasn't calculated. With so little relaxation the barrier can't be told from noise either. In our tests in GaN, this method's emission peaks were 0.15 to 0.9 eV too low.", "Where Co has a partly filled d or f shell, its levels are less sure, since r²SCAN misplaces such a shell. At a charge of +3 a state with four unpaired electrons lay lowest in PBEsol, but had some of its charge in a band. So the one that was kept, with no unpaired electrons, may be an excited state, and that charge more stable than it seems.", "These numbers aren't settled, and are only for information. With the Fermi level at the valence-band top, the formation energy came out at 3.06 eV at a charge of +3.", "With the Fermi level at the valence-band top, the formation energy is 9.07 eV at a charge of −1. By these runs that charge is never stable, and in a larger cell the defect may not keep it.", "The level (+2/+1) lies inside r²SCAN's own valence band, and would leave the gap if it moved with that edge to HSE06's. Only its likeliest places were calculated, so a lower one may have been missed. Only the nearest neighbours are listed, so longer bonds may be left out. The host's Co may turn high-spin beside a defect, which wasn't sought, so lower states may have been missed. HSE06 may make the gap of a non-magnetic compound of Co far too wide, as it does pyrite's by over 1 eV, so levels may lie nearer one edge or both than is given. The edges' error also passes into the formation energies of charged states, and of those with a shallow or localised carrier."], "on_the_method": {"known_error": "This sort of defect wasn't checked systematically, but donors' levels deeper than 0.1 eV were 0.4 eV from measured ones on average, and anion vacancies' 0.6 eV; formation energies were 0.5 eV off for Schottky and Frenkel pairs, nearly all in halides, and a like calculation of neutral oxygen vacancies was 0.8 eV off."}}, "run_times": {"this_property": ["Our DFT code, r²SCAN single point (8 atoms, 128 k-points): 3 s on 4 vCPUs (AMD EPYC 9R45).", "Our DFT code, HSE06 single point with band energies (8 atoms, 300 k-points, bands at 4 k-points): 50 s on 16 vCPUs (Intel Xeon).", "Our DFT code, r²SCAN single point with band energies (8 atoms, 300 k-points, bands at 4 k-points): 6 s on 4 vCPUs (Intel Xeon).", "Our DFT code, r²SCAN DFPT Γ-point phonons, permittivity and Born charges with their ground state (8 atoms, 363 k-points, further k-points of its own for the field's response): 21 s on 16 vCPUs (AMD EPYC).", "pydefect, finite-size charge corrections, 30 runs: 1 to 3 s each on 4 vCPUs, summing to 71 s.", "Its runs, timed or not, include those on the perfect crystal, and any on an element, but not those behind its hull of competing phases."]}}